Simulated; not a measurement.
{"formula": "La4MgCo", "space_group": "C2/c", "property": "orbital make-up of the electronic states", "method": {"name": "r²SCAN, with Löwdin's projections of the states", "program": "our DFT code", "known_error": "In our tests on 61 crystals, our DFT code and VASP agreed within 0.05 eV on a centre and 1 point on a share nine times in ten, but another choice of orbitals often changes a share by 10 to 60% of itself, and typically moves a centre by 0.1 eV, or by 0.3 for an early metal's d and 0.7 for a metal's p."}, "notes": ["Our DFT code projects the states on free atoms' orbitals, made orthogonal by Löwdin's method, and our own script averages over energy, so counts and shares are approximate.", "A shell's centre is the mean energy of the middle 80% of its filled states, over all its element's atoms, and its marks are the means around their 10% and 90% points. Its count includes its share of the bonds, so a formally empty shell has one too.", "Energies are from the Fermi level, and states are counted down to −12 eV, or −17 for La 5d. A shell may have gaps between its marks, so its centre is a mean and needn't be a level. Weight in a distant band can pull a mark far out, and the centre too.", "Densities of states are of both spins, and are converged to about 5%, except beside narrow peaks and in dips. Those at the Fermi level are averaged over about 0.1 eV, so beside a steep edge they take in its tail.", "The rest of the states lies in shells that aren't named, such as most elements' outer s, or in no orbital, as between the atoms. Most metals' empty p shells aren't projected on, so their neighbours' counts and shares take in part of that weight.", "The d shell of La is wide enough to take in part of the neighbours' states, so its weight in the filled states and at the Fermi level can be too high.", "The f shell of La is empty in the free atom, so its count is mixed in from other states, and its weight in the filled states and at the Fermi level depends much on the projection.", "The remaining notes are on the crystal's structure and ground state.", "r²SCAN puts the magnetic metals Cr, Fe and Co too low in energy beside many of their compounds, so one that has been made can seem unstable, most of all where that element is among its competing phases.", "r²SCAN can give a metal moments that are too large, or that the real one lacks, and can choose the wrong order."], "caution": "The crystal's structure or ground state is in some doubt; see the notes after the results.", "structure": {"cell": {"a": 9.475, "b": 13.005, "c": 6.301, "beta": 107.42}, "sites": [["La", "8f", 0.1104, 0.1532, 0.0481], ["La", "8f", 0.2173, 0.4042, 0.3894], ["Mg", "4e", 0, 0.6186, 0.25], ["Co", "4e", 0, -0.0018, 0.25]], "relaxed_in": "r²SCAN", "starting_structure": "a calculated one from the Alexandria database"}, "values": {"filled_shells": {"La 5d": {"electrons_per_atom": 2.5, "centre_eV": -1.26, "lower_mark_eV": -2.8, "upper_mark_eV": -0.2}, "La 4f": {"electrons_per_atom": 0.1, "centre_eV": -1.08, "lower_mark_eV": -2.4, "upper_mark_eV": -0.2}, "Co 3d": {"electrons_per_atom": 7.8, "centre_eV": -1.89, "lower_mark_eV": -2.6, "upper_mark_eV": -1.0}}, "states_at_the_fermi_level_per_eV_per_atom": 0.95, "mean_states_per_eV_per_atom_in_ranges_from_the_fermi_level": {"−1.5 to 0 eV": 1.19, "−0.3 to 0 eV": 1.08, "0 to 0.3 eV": 0.99, "0 to 1.5 eV": 1.41}, "shares_at_the_fermi_level_percent": {"La 5d": 67, "Co 3d": 9, "La 4f": 6, "the rest": 17}, "states_at_the_fermi_level_per_eV_per_atom_of_its_element": {"La 5d": 0.96, "La 4f": 0.091, "Co 3d": 0.54}}, "ground_state": {"method": "r²SCAN", "program": "our DFT code", "energy_above_hull_meV_per_atom": 60, "magnetic_order": "ferromagnetic"}, "notes_on_the_results": {"notes": ["Within 1.5 eV of the Fermi level the density of states, per eV and atom and averaged over about 0.1 eV, is highest (2.02) at the upper end of that range. Within 1.5 eV of the Fermi level it is lowest (0.95) at the Fermi level.", "The remaining notes are on the crystal's structure and ground state.", "The crystal's relaxation moved far from the starting structure.", "Another structure of this formula, one from the Materials Project in space group F-43m, lies 41 meV per atom below the crystal."]}, "run_times": {"this_property": ["Our DFT code, r²SCAN single point with density of states (12 atoms, 150 k-points, 891-point k-mesh for the density of states, spin-polarised): 3.9 min on 16 vCPUs (Intel Xeon)."]}}